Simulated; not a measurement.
{"formula": "TbIrSi3", "space_group": "I4mm", "property": "Seebeck coefficient against doping and temperature", "of": {"carriers": "holes"}, "method": {"name": "Boltzmann equation at a constant relaxation time, on HSE06's bands without spin–orbit coupling, as our own script fitted them to its levels and r²SCAN's", "program": "Our DFT code and BoltzTraP2 26.3.1", "known_error": "In our tests on five undoped semimetals at 300 K, it had the wrong sign in two, and missed the measured coefficients by 8 to 79 μV/K, while it gave another, Fe₂VAl, a false gap of about 1 eV. In later tests with our DFT code on ScAs and WSi₂, whose bands overlap by over 1 eV, it had the right signs, and missed their small coefficients by up to 7 μV/K. Our only test on a doped crystal whose bands overlap by over 0.1 eV in r²SCAN was Cu₃SbSe₄, which is really a semiconductor, and there it missed measured coefficients by up to 370 μV/K. Those tests were with spin–orbit coupling."}, "notes": ["Each mass is that of one parabolic band with as many holes and the same conductivity or Seebeck coefficient. Those are of the holes alone, and count the undoped crystal's own among them.", "The values without an axis are for grains of all orientations side by side.", "While one sign of carrier conducts, the coefficient depends on how the relaxation time changes with energy, and not on its length. The second set of values has scattering in proportion to the density of states, which in doped crystals missed measurements by more, nearly always falling short, and sometimes had the wrong sign. Among undoped semimetals it had the measured sign in CoSi, NbP, NbAs, TaAs and ScAs, but on r²SCAN's bands not in Fe₂VAl.", "Doping only moves the Fermi level in the static crystal's bands, which is crude at 10²¹ per cm³. Phonon drag and polarons are left out, and whether the crystal can be so doped or so heated isn't calculated.", "The remaining notes are on the crystal's structure and ground state.", "Tb is calculated as trivalent, with its 4f electrons held in the core, so their moment and levels are left out. Its PAW file is pslibrary's, regenerated with an added f projector that was set by agreement with VASP.", "The ground state's values with spin–orbit coupling are our DFT code's without it, plus the changes that VASP finds in r²SCAN, since our DFT code can't add it with our PAW files that hold 4f electrons in the core."], "caution": "Some of these results are doubtful; see the notes after them.", "structure": {"cell": {"a": 4.176, "c": 9.78}, "sites": [["Tb", "2a", 0, 0, 0], ["Ir", "2a", 0, 0, 0.3447], ["Si", "2a", 0, 0, 0.5824], ["Si", "4b", 0, 0.5, 0.2327]], "relaxed_in": "r²SCAN", "starting_structure": "a calculated one from the Materials Project"}, "values": {"net_doping_per_cm3": [1e+18, 1e+19, 1e+20, 1e+21], "seebeck_coefficient_microvolt_per_K": {"300 K": [3, 3, 3, 2], "600 K": [5, 5, 5, 4], "900 K": [5, 5, 5, 5]}, "seebeck_coefficient_with_scattering_by_density_of_states_microvolt_per_K": {"300 K": [6, 6, 6, 4], "600 K": [11, 11, 11, 7], "900 K": [14, 14, 13, 9]}, "seebeck_coefficient_by_axis_microvolt_per_K": {"a": {"300 K": [2, 2, 2, 2], "600 K": [4, 4, 4, 3], "900 K": [3, 3, 3, 3]}, "c": {"300 K": [3, 3, 3, 2], "600 K": [7, 7, 6, 5], "900 K": [10, 10, 10, 8]}}, "conductivity_over_relaxation_time_1e18_per_ohm_m_s": {"300 K": [410, 410, 410, 420], "600 K": [410, 410, 410, 420], "900 K": [410, 410, 410, 420]}, "conductivity_over_relaxation_time_by_axis_1e18_per_ohm_m_s": {"a": {"300 K": [410, 410, 410, 420], "600 K": [410, 410, 410, 420], "900 K": [410, 410, 410, 420]}, "c": {"300 K": [400, 400, 400, 410], "600 K": [400, 400, 400, 410], "900 K": [400, 400, 400, 410]}}, "undoped_seebeck_coefficient_microvolt_per_K": {"300 K": 3, "600 K": 5, "900 K": 5}, "undoped_seebeck_coefficient_with_scattering_by_density_of_states_microvolt_per_K": {"300 K": 6, "600 K": 11, "900 K": 14}, "undoped_seebeck_coefficient_by_axis_microvolt_per_K": {"a": {"300 K": 2, "600 K": 4, "900 K": 3}, "c": {"300 K": 3, "600 K": 7, "900 K": 10}}, "undoped_conductivity_over_relaxation_time_1e18_per_ohm_m_s": {"300 K": 410, "600 K": 410, "900 K": 410}, "undoped_conductivity_over_relaxation_time_by_axis_1e18_per_ohm_m_s": {"a": {"300 K": 410, "600 K": 410, "900 K": 410}, "c": {"300 K": 400, "600 K": 400, "900 K": 400}}, "undoped_carriers_of_each_sign_per_cm3": {"300 K": 3.5e+21, "600 K": 3.5e+21, "900 K": 3.5e+21}, "fermi_level_below_the_valence_band_top_eV": {"300 K": [0.97, 0.97, 0.98, 1.05], "600 K": [0.97, 0.97, 0.98, 1.05], "900 K": [0.97, 0.97, 0.98, 1.05]}, "conductivity_mass_in_electron_masses": {"300 K": [0.5, 0.5, 0.5, 0.49], "600 K": [0.5, 0.5, 0.5, 0.5], "900 K": [0.51, 0.51, 0.51, 0.5]}, "seebeck_mass_in_electron_masses": {"300 K": [1.0, 1.0, 0.99, 0.87], "600 K": [0.97, 0.97, 0.96, 0.85], "900 K": [0.91, 0.91, 0.9, 0.82]}, "highest_power_factor_over_relaxation_time_1e10_W_per_m_K2_s": {"300 K": 0.29, "600 K": 0.87, "900 K": 1.2}, "doping_at_that_power_factor_per_cm3": {"300 K": 1e+17, "600 K": 1e+17, "900 K": 1e+17}, "seebeck_coefficient_at_that_power_factor_microvolt_per_K": {"300 K": 3, "600 K": 5, "900 K": 5}, "overlap_of_these_bands_eV": 2.34}, "ground_state": {"method": "r²SCAN", "program": "our DFT code", "energy_above_hull_meV_per_atom": 0, "magnetic_order_without_4f_moments": "none"}, "notes_on_the_results": {"notes": ["The bands are r²SCAN's, corrected by a fit to HSE06's own levels at 60 k-points. Near the edges the fit misses a point that is left out of it by about 7 meV, on average.", "The bands have an overlap of 2.34 eV, against an overlap of 2.02 eV in r²SCAN. A narrow gap or an overlap can change much with the method, and these results with it. The 4f electrons of Tb are held in the core. That leaves out their moments, which would scatter the carriers, and their levels, which may lie in the gap and trap them.", "Within 0.3 eV of their top, the valence bands have maxima at a point near k = (0, 0, 0.83) (2 valleys). Here k is in the reciprocal axes of the conventional cell. Valleys with a barrier of under 15 meV between them count as one.", "These bands leave out spin–orbit coupling, which our DFT code can't give with the PAW files that we made to hold 4f in the core. It would change the coefficient wherever it splits or moves a band's edge. In VASP's r²SCAN, the bands have an overlap of 1.94 eV with it, and an overlap of 1.88 eV without.", "BoltzTraP2 interpolated the bands from 819 k-points that symmetry leaves distinct, and misses further points in and around the overlap by about 6 meV.", "If the real crystal has a gap, even HSE06 may leave it too narrow or closed, since the structure was relaxed without one, which can move the bonds that set it.", "The undoped crystal's own electrons and holes change the coefficient by 10 μV/K or more up to 10²¹ per cm³ at 300 K, up to 10²¹ at 600 K and up to 10²¹ at 900 K, and the second set's often at heavier doping and lower temperature too. Those values hang on the overlap, and on giving electrons and holes the same relaxation time.", "The undoped values hang on the overlap, and the coefficient above all on the assumption that electrons and holes have the same relaxation time.", "The highest power factor is sought among the dopings of 10¹⁷ to 10²¹ per cm³ that give the coefficient the carriers' own sign, and leave the Fermi level within 0.5 eV of the overlap. At 300, 600 and 900 K it is still rising at one of those limits. At 300, 600 and 900 K its coefficient is under 100 μV/K in size, so the carriers' own conduction of heat would leave a poor thermoelectric."]}, "run_times": {"this_property": ["Our DFT code, r²SCAN single point with band energies, 7 runs (5 atoms, 600 k-points): from 10 s (bands at 12 k-points) to 36 s (bands at 265 k-points) on 4 vCPUs (Intel Xeon), summing to 2.7 min.", "Gaussian-process model of a hybrid's correction to the bands, 3 runs: 1 to 2 s each on 4 vCPUs (AMD EPYC), summing to 4 s.", "Our DFT code, HSE06 single point with band energies, 2 runs (5 atoms, 75 k-points, light settings): 61 s (bands at 28 k-points) and 92 s (bands at 20 k-points) on 16 vCPUs (Intel Xeon).", "BoltzTraP2, band interpolation and Boltzmann transport (5 atoms, 7 bands, 819 irreducible k-points): 38 s on 4 vCPUs (AMD EPYC).", "BoltzTraP2, band interpolation and search for valleys (5 atoms, 7 bands, 819 irreducible k-points): 32 s on 4 vCPUs (AMD EPYC).", "Together these used 57 vCPU-minutes."]}}